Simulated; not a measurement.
{"film": "amorphous In–Ga–Zn oxide (In:Ga:Zn = 2:1:1)", "defect": "one added H", "method": "Plane-wave PAW DFT in VASP 6.6.1, with the potentials In_d, Ga_d_GW, Zn, O and H, at 450 eV, in a periodic amorphous cell of about 72 metal atoms, made self-consistent at the one k-point (¼, ¼, ¼). Each run begins with a rough one in PBEsol, which in a charged cell gives a BRMIX warning, as it starts from neutral atoms. Every run is a single point at a structure that r²SCAN relaxed in our DFT code, in a cell that a learned potential had quenched. A defect's structure is a minimum from a search about one site. It needn't be the lowest there, nor its charge the stable one. The cell has one defect for about 100 O, and a uniform background cancels any charge. Its O are matched to the perfect film's by the least movement, which also names any vacant site, and a distance from the defect is from the nearest of that site and its H. r²SCAN and LAK are meta-GGAs, and HSE06 is a screened hybrid. A shift is a core electron's binding energy, as XPS sees it, less its element's mean in the perfect cell. An initial-state shift has no hole, and is that of the depth of r²SCAN's 1s level, for the metals too. A shift with the hole comes from the cost in total energy of taking an electron from one atom's O 1s, In 3d, Ga 2p or Zn 2p shell and out of the cell, while the valence electrons relax, without spin, and the atoms and the other core electrons are held. That cost less the 1s level's depth is set against its mean over eight O, or two atoms of that metal, drawn at random from the perfect cell, and the difference is added to the initial-state shift. A defect's cell is aligned with the perfect one on the levels of the half of the atoms that lie furthest from the defect. The atoms described are any hydroxyl's O, the nearest metal to any H on metal and, where electrons are trapped, the nearby metal or pair of metals whose spheres gain most s electrons in r²SCAN. Beside an H, those must also match the metals that hold the electrons in our DFT code. If that leaves no O or no metal, the most changed one is added, which is that within 4 Å whose 1s level the defect moves most, up or down. In, Ga and Zn count as bonded to O within 2.65, 2.35 and 2.5 Å, and to H within 2.45, 2.2 and 2.25, and H to O within 1.3.", "film's_making": "The film is modelled by 8 cubic, periodic and stoichiometric cells of 171 atoms, with no surface and no hydrogen of their own. A learned potential cooled each from a melt, at 10 K/ps from 1,900 to 700 K, at no pressure. r²SCAN relaxed the cells to zero pressure, though a cube keeps a shear stress of about 1 GPa, and aged them: it put a vacancy (neutral, and +2) or a proton at each O, or a hydride beside each metal atom, relaxed, undid that and relaxed again, and kept any form that was over 0.04 eV lower with no O–O or metal–metal bond. A wider search can still find lower ones. A sputtered or ALD film isn't made so, and its structure may differ.", "known_errors": "An initial-state shift can have the wrong sign beside a defect: in our first 450 or so defects, r²SCAN's hole added 0.4 to 1.0 eV at a hydroxyl, and took 0.3 to 1.0 eV from a metal with trapped electrons, 0.2 ± 0.1 from a hydride's metal and 0.1 ± 0.2 from an O beside a vacancy. Beside a charged defect that was alone, with no free carriers, the shifts would be roughly 0.2 eV higher for each positive charge and lower for each negative one, which can be 100% of them, and that isn't added. The few drawn atoms leave the zero of the shifts with a hole unsure by about 0.04 eV, or 8% of a shift of 0.5 eV. In five defects' cells, a cutoff of 600 eV or four k-points moved r²SCAN's shifts by at most 0.01 eV, or 2% of their mean size. Between gases, such shifts were within about 5% of those of PySCF with all electrons, though each metal had only two or three gases. No larger cell was tried, and no second code has repeated a film.", "lab_check": "Against hydroxyls' measured O 1s shifts in eight crystalline hydroxides and oxyhydroxides, r²SCAN's were 14% (0.16 eV) off on average, mostly too small, which passes our bar of 25%. LAK's and HSE06's were 12% off. In amorphous InGaZnO₄, ZnGa₂O₄ and ZnAl₂O₄, seven separations of O 1s from a metal's line, less the same in that metal's own oxide, were 92% (0.23 eV) off in r²SCAN, which misses that bar, though the sources themselves scatter by 0.1 to 0.3 eV. The shifts of metal–metal bonds in GaSe and InSe had the right sign and were 33% too small, but are too few for a test. No shift at a vacancy or a hydride was checked.", "series": "XPS shifts: added H atoms in amorphous In–Ga–Zn oxide (In:Ga:Zn = 2:1:1)", "cell": {"name": "cell 3, site 140", "atoms_with_no_defect": "In36 Ga18 Zn18 O99", "side_Å": 13.0, "film's_density_g/cm³": 6.1}, "charge": "+1", "hydrogen_is": "a hydroxyl", "atoms_within_4_Å_of_the_defect_or_described_below,_by_their_numbers_in_this_cell,_xyz_in_Å": "H 171: 0.00 0.00 0.00; O 79: -0.22 0.56 0.81; O 107: 0.56 -0.88 -1.21; Zn 55: -1.76 1.35 -0.24; Ga 45: 2.11 -1.03 -0.12; Zn 60: 1.27 1.84 0.91; In 17: -0.22 -1.02 2.39; O 116: 1.19 -2.07 1.08; O 161: -2.80 -0.26 -0.15; O 129: -1.04 1.55 -2.11; In 14: -0.35 -2.74 -0.64; Zn 54: -0.09 -0.16 -2.84; O 156: 2.79 0.52 0.61; O 125: -1.43 -2.43 1.16; O 140: 1.43 2.73 -0.82; Ga 38: 0.64 2.48 -2.44; O 113: -2.24 -0.53 2.93; O 157: 1.00 0.18 3.63; Ga 49: -3.19 -1.69 1.14; O 150: -1.90 -2.49 -2.15; O 98: -2.68 2.55 0.96; O 132: 1.41 1.09 -3.45; O 162: 3.21 -2.12 -1.01", "atoms": [{"line": "O 1s of atom 79", "is": "a hydroxyl's O", "neighbours_(and_how_many_O_each_metal_has)": "Zn at 1.97 Å (4 O), Zn at 2.02 Å (4 O), In at 2.24 Å (6 O); H at 1.006 Å", "from_the_defect_Å": 1.01, "in_the_perfect_film": "Zn at 1.88 Å (4 O), Zn at 1.89 Å (4 O), In at 2.09 Å (6 O)", "moved_from_there_Å": 0.15, "initial-state_shift_in_r²SCAN_eV": 0.88, "of_which_the_change_from_the_perfect_film_eV": 1.68, "shift_with_the_hole_eV": {"r²SCAN": 1.62, "LAK": 1.72, "HSE06": 1.61}}, {"line": "Zn 2p of atom 55", "is": "the most changed metal within 4 Å", "neighbours": "O at 1.92, 1.93, 2.01 and 2.02 Å; nearest metal Zn at 2.83 Å", "from_the_defect_Å": 2.23, "in_the_perfect_film": "O at 1.89, 1.92, 2.04 and 2.05 Å; nearest metal Zn at 2.83 Å", "moved_from_there_Å": 0.3, "initial-state_shift_in_r²SCAN_eV": 0.15, "of_which_the_change_from_the_perfect_film_eV": 0.51, "shift_with_the_hole_eV": {"r²SCAN": 0.21, "LAK": 0.21, "HSE06": 0.25}}], "other_atoms_within_4_Å": {"columns": "the atom (and its neighbours), its distance from the defect in Å, its initial-state shift in r²SCAN, and the change in that from the perfect film, in eV", "rows": ["O 107 (InGaZn) 1.60 0.33 0.45", "Ga 45 (4 O) 2.35 0.06 0.22", "Zn 60 (4 O) 2.42 0.10 0.40", "In 17 (6 O) 2.61 -0.20 0.38", "O 116 (In3Ga) 2.62 -0.16 0.15", "O 161 (InGaZn) 2.82 -0.58 0.04", "O 129 (Ga2Zn2) 2.82 1.00 0.04", "In 14 (5 O) 2.83 0.34 0.14", "Zn 54 (4 O) 2.85 0.35 0.19", "O 156 (InGaZn2) 2.91 0.65 0.21", "O 125 (In2GaZn) 3.05 0.21 0.16", "O 140 (GaZn2) 3.19 0.07 0.02", "Ga 38 (4 O) 3.53 0.25 0.02", "O 113 (InGa2Zn) 3.73 0.47 0.07", "O 157 (In3) 3.77 -0.36 0.19", "Ga 49 (6 O) 3.79 0.04 0.05", "O 150 (In3Zn) 3.80 0.27 0.03", "O 98 (In2Zn2) 3.82 0.35 0.18", "O 132 (InGaZn2) 3.88 0.39 0.05", "O 162 (InGaZn) 3.97 -0.26 0.27"]}, "initial-state_shifts_in_r²SCAN_of_the_cell's_98_O_other_than_a_hydroxyl's": {"mean_change_from_the_perfect_film_of_the_13_within_4_Å_eV": 0.14, "greatest_eV": {"here": 1.0, "at_the_same_sites_in_the_perfect_film": 0.96}, "number_over_+0.8_eV": {"here": 1, "at_the_same_sites_in_the_perfect_film": 1}}, "rough_addition_to_the_shifts_beside_the_defect_if_it_were_alone,_with_no_background_or_free_carriers,_as_a_point_charge_in_the_film's_calculated_static_permittivity_eV": 0.19, "mean_seconds_for_one_hole_on_16_vCPUs,_with_the_last_two_starting_from_r²SCAN's_orbitals": {"the start in PBEsol": 312, "r²SCAN": 382, "LAK": 488, "HSE06": 2870}, "run_times": ["r²SCAN ground state, with core levels and field gradients, in VASP, 2 runs (171 to 172 atoms): 564 to 623 s each on 16 vCPUs (Intel Xeon).", "single points with a core hole in r²SCAN, then LAK, then HSE06, in VASP, 2 runs (172 atoms): 4,030 to 4,077 s each on 16 vCPUs (AMD EPYC).", "LAK ground state, with core levels and field gradients, in VASP (172 atoms): 775 s on 16 vCPUs (AMD EPYC).", "HSE06 ground state, with core levels and field gradients, in VASP (172 atoms): 4,093 s on 16 vCPUs (AMD EPYC)."]}